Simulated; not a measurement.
{"formula": "AgCuIn2Sn2S8", "space_group": "Imm2", "property": "lattice thermal conductivity", "of": {"temperature_K": 600}, "method": {"name": "the phonons' Boltzmann equation with three-phonon, four-phonon and isotope scattering, and wave-like tunnelling between branches, on forces from r²SCAN", "program": "The DFT code, phono3py 4.13 and FourPhonon 1.3, with our own scripts for the force constants", "known_error": "In our tests near 300 K, some in PBEsol, crystals that were too anharmonic for this method or had imaginary modes came out at 0.3 to 4 times the measured value."}, "notes": ["Ag and Cu are ordered here on sites with like surroundings, over which a real sample may mix them at random. The conductivity is the ordered model's. Scattering by disorder is left out, so the disordered alloy's may be several times lower, above all where it mixes unlike masses.", "Wavevectors q are in the reciprocal axes of the conventional cell.", "The values leave out spin–orbit coupling.", "The remaining notes are on the crystal's structure and ground state.", "r²SCAN puts Cu's and Ag's filled d levels too high, so such a compound's gap is typically 0.6 to 1.1 eV too narrow, and can close."], "caution": "Some of these results are doubtful; see the notes after them.", "values": {"conductivity_W_per_m_K": null}, "structure": {"cell": {"a": 7.56, "b": 7.547, "c": 10.67}, "sites": [["Ag", "2a", 0, 0, 0], ["Cu", "2b", 0, 0.5, 0.2332], ["In", "4d", 0, 0.2488, 0.6172], ["Sn", "4c", 0.25, 0, 0.3679], ["S", "4c", 0.2437, 0, 0.6101], ["S", "4c", 0.267, 0, 0.1305], ["S", "4d", 0, 0.2427, 0.3669], ["S", "4d", 0, 0.2672, 0.8636]], "relaxed_in": "r²SCAN", "starting_structure": "a calculated one from the Materials Project"}, "ground_state": {"method": "r²SCAN", "program": "dft", "energy_above_hull_meV_per_atom": 9, "magnetic_order": "none"}, "notes_on_the_results": {"notes": ["The conductivity isn't settled, since at 600 K the calculated widths of its phonons are on average 12.5% of their frequencies, and we trust this perturbation theory only up to 8%. Without four-phonon scattering, whose calculated rates are unsure once they are so high, the mean width would be 7.2%. The fitted force constants give no imaginary phonon.", "The solution itself came to 0.78 W/(m K), as a mean over directions. That and the figures below may be far off, and count as no values. In our tests, crystals that were too anharmonic mostly came out at 0.4 to 0.9 times their measured conductivities, but CuI at 4 times. The force constants were fitted to the forces in 100 randomly displaced supercells, with Born charges found by perturbation theory with r²SCAN.", "By direction, the solution came to 0.90 W/(m K) along a, 0.64 along b and 0.80 along c.", "The heat capacity is 1.86 MJ/(m³ K). In displacements as large as classical thermal motion's, the cubic forces are 27% of the harmonic ones. The strongest bonds set that figure, which says little of a loosely held atom. Over all the modes, most of which carry little heat, the phonons' widths are on average 12.5% of their frequencies, and would be 7.2% without four-phonon scattering. Four-phonon collisions make 23% of the scattering of those that carry the heat.", "Half of the heat is carried by phonons below 32 cm⁻¹, and nine tenths below 157, in a spectrum that reaches 372. Half is carried by free paths of over 14 nm, in modes that hold 0.33% of the heat capacity. Half is carried by phonons that are faster than 2.2 km/s, and half by those that live longer than 4.6 ps. These medians follow whichever modes still carry the heat, so more scattering can raise them.", "By frequency, in steps of 25 cm⁻¹ from zero, the shares of the heat are 34, 41, 4, 4, 5, 2, 1, 2 and 3%, with 4% above 225. By branch, counted from the lowest at each wavevector, the first 6 carry 25, 33, 18, 1, 1 and 0%, and the other 36 together 22%.", "These are the 8 modes with the largest shares of the heat on this mesh of 490 wavevectors, each with its number of equivalent wavevectors, its frequency, speed and lifetime, and their joint share: branch 2 at q = (0, 0, 1/5), ×2, 18 cm⁻¹, 2.8 km/s, 40 ps, 6.4%; branch 2 at q = (1/7, 0, 0), ×2, 19 cm⁻¹, 2.9 km/s, 34 ps, 6.0%; branch 3 at q = (1/7, 0, 0), ×2, 31 cm⁻¹, 4.7 km/s, 12 ps, 5.4%; branch 3 at q = (1/7, 0, 1/5), ×4, 45 cm⁻¹, 4.7 km/s, 4.6 ps, 3.6%; branch 2 at q = (0, 1/7, 1/5), ×4, 21 cm⁻¹, 2.3 km/s, 18 ps, 3.5%; branch 3 at q = (0, 0, 1/5), ×2, 28 cm⁻¹, 4.3 km/s, 8.0 ps, 3.1%; branch 1 at q = (0, 1/7, 0), ×2, 12 cm⁻¹, 1.8 km/s, 41 ps, 3.0%; branch 1 at q = (1/7, 1/7, 1/5), ×8, 21 cm⁻¹, 2.2 km/s, 9.3 ps, 2.9%. The modes nearest Γ also stand for the longer waves that the mesh misses, so their shares, and those of the lowest frequencies, depend on the mesh. The four-phonon rates are sampled at random, so the lifetime and share of a mode that is scattered mostly that way can be far off.", "It would be 23% higher without four-phonon scattering, the same with one isotope of each element, and the same by relaxation times. Tunnelling between modes gives 38% of it, or 0.29 W/(m K), which is left out of the shares of the heat above. Our own correction for the longest sound waves, which phono3py's mesh samples poorly, gives 12% of the conductivity. In grains of 100 nm, whose walls scatter every phonon, it is 0.68 W/(m K), or 87% as much. That includes 0.29 W/(m K) of tunnelling, which was calculated again with the walls' scattering added to the modes' widths. Of the heat in those grains, tunnelling aside, half is carried below 39 cm⁻¹ and nine tenths below 191, and the lowest three branches carry 69%. With tunnelling, the conductivity within such a grain is 0.76 W/(m K) along a, 0.59 along b and 0.68 along c. Tunnelling isn't calculated again for the mean values without four-phonon scattering and with one isotope of each element, but is held at 0.29 W/(m K).", "By the fitted force constants, the lowest optical mode at Γ is 55 cm⁻¹, with 66% of its kinetic energy on In, 19% on Sn and 13% on S; and the lowest mode of the waves that double the cell, at q = (1/2, 0, 1/2), is 37 cm⁻¹, moving the atoms mostly along b, with 38% of its kinetic energy on In, 30% on Ag, 18% on S and 12% on Sn. Under 40 cm⁻¹ the fit can be off by tens of cm⁻¹, and can hide a weak instability. A mode can be low because its atoms are heavy, so these shares needn't show which atom is held most loosely.", "At 600 K its phonons are strongly damped. Heat then also shifts their frequencies, which is left out, and can change the value by a third or more.", "A separate calculation of its harmonic spectrum, by frozen waves, found no imaginary mode at its own wavevectors."]}, "run_times": {"this_property": ["Drawing of randomly displaced supercells: 2 s on 4 vCPUs (Intel Xeon).", "r²SCAN single point, 104 runs: from 9 s (42 atoms, 9 k-points) to 30 s (70 atoms, 12 k-points) on 16 vCPUs (AMD EPYC), summing to 30 min.", "r²SCAN DFPT permittivity and Born charges with their ground state (14 atoms, 72 k-points, 6×6×6 k-mesh for the density and further k-points of its own for the field's response): 2.3 min on 16 vCPUs (AMD EPYC).", "phono3py and FourPhonon, phonon Boltzmann transport with three-phonon scattering and randomly sampled four-phonon processes, after a fit of force constants to given forces (14 atoms, 490 three-phonon q-points): 3.8 min on 16 vCPUs (AMD EPYC).", "Together these used 9.7 vCPU-hours."]}}